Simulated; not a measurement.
{"series": "Core levels after a step on hydroxylated monoclinic ZrO₂(001), with 7.5 bridging OH per nm²: first HfL₄ binds at O–H and loses L as HL; and in this step H₂O replaces the grafted group's L with OH, releasing HL", "what_changes": "the ligand L", "about": "These values are gathered from the members' own records, and the series may have further members that aren't given here. A pair of members is compared in the methods that have both. The methods disagree on it if two put it in opposite orders, each by more than any stated margin, and it's otherwise too close to tell if one is within that margin. Signs are counted likewise. A percentage is null where the mean size is within the margin. Agreement between methods doesn't show that they're right.", "quantities": [{"quantity": "Hf 4f7/2 binding energy from the clean face's vacuum level, in eV", "methods_and_checks": ["Plane-wave PAW DFT in VASP 6.6.1, as the difference of total energies with and without a core hole, corrected on a surface for the hole's periodic images. Each functional takes the same structure, which r²SCAN+rVV10 in our DFT code relaxed, mostly from a learned potential's proposal. Each element's binding energies are tied to one measured line, so the functionals' agreement on their size shows little, and it's their changes between members that test them. The runs have a frozen core, and on our test molecules r²SCAN's 2p shifts of Al, Si, P and S were on average 6 to 7% larger than all-electron PySCF's, by up to 0.6 eV, and some metals' were off by as large a share or more. A small shift whose initial- and final-state parts nearly cancel can be off by a larger one. A member with unlike atoms of an element gives the sort that its note names. Unless the quantity names an element, that atom can be of another element from one member to the next, as the one that binds comes first. Outside metals each face has its own zero, its vacuum level, so a change of binding energy between faces includes that of their potentials, and spectra wouldn't show it as it stands. Members can differ in their site and coverage, and their own records have the known errors."], "members": [{"member": "Cl", "note": "4f7/2 of Hf in Cl2HHfO, bonded to O and 2 Cl, and to 3 O of the surface; its own record has a doubt; its sort is unchecked against measurements", "r²SCAN": 21.76, "HSE06": 21.79, "PBEsol": 21.34}, {"member": "NEtMe", "note": "4f7/2 of Hf in C6H17HfN2O, bonded to 2 N and O, and to 3 O of the surface; its sort is unchecked against measurements", "r²SCAN": 20.69, "HSE06": 20.69, "PBEsol": 20.32}, {"member": "NMe₂", "note": "4f7/2 of Hf in C4H13HfN2O, bonded to 2 N and O, and to 3 O of the surface; its sort is unchecked against measurements", "r²SCAN": 20.66, "HSE06": 20.67, "PBEsol": 20.3}], "agreement": {"margin": 0.1, "all methods": {"on_each_member's_sign": {"agree": 3, "disagree": 0}, "on_each_pair's_order": {"agree": 2, "disagree": 0, "too_close_to_tell": 1}}, "HSE06 against r²SCAN": {"on_each_member's_sign": {"agree": 3, "disagree": 0}, "on_each_pair's_order": {"agree": 2, "disagree": 0, "too_close_to_tell": 1}, "mean_difference": 0.0133, "mean_absolute_difference_as_percent_of_the_mean_size": 0.1, "mean_absolute_difference_in_changes_between_members_as_percent_of_their_mean_size": 2.7}, "PBEsol against r²SCAN": {"on_each_member's_sign": {"agree": 3, "disagree": 0}, "on_each_pair's_order": {"agree": 2, "disagree": 0, "too_close_to_tell": 1}, "mean_difference": -0.383, "mean_absolute_difference_as_percent_of_the_mean_size": 1.8, "mean_absolute_difference_in_changes_between_members_as_percent_of_their_mean_size": 5.5}}}, {"quantity": "O 1s binding energy from the clean face's vacuum level, in eV", "methods_and_checks": ["Plane-wave PAW DFT in VASP 6.6.1, as the difference of total energies with and without a core hole, corrected on a surface for the hole's periodic images. Each functional takes the same structure, which r²SCAN+rVV10 in our DFT code relaxed, mostly from a learned potential's proposal. Each element's binding energies are tied to one measured line, so the functionals' agreement on their size shows little, and it's their changes between members that test them. The runs have a frozen core, and on our test molecules r²SCAN's 2p shifts of Al, Si, P and S were on average 6 to 7% larger than all-electron PySCF's, by up to 0.6 eV, and some metals' were off by as large a share or more. A small shift whose initial- and final-state parts nearly cancel can be off by a larger one. A member with unlike atoms of an element gives the sort that its note names. Unless the quantity names an element, that atom can be of another element from one member to the next, as the one that binds comes first. Outside metals each face has its own zero, its vacuum level, so a change of binding energy between faces includes that of their potentials, and spectra wouldn't show it as it stands. Members can differ in their site and coverage, and their own records have the known errors."], "members": [{"member": "Cl", "note": "1s of O in Cl2HHfO, bonded to H and Hf, and to Zr of the surface; its own record has a doubt; its sort is unchecked against measurements", "r²SCAN": 537.02, "HSE06": 537.05, "PBEsol": 536.99}, {"member": "NEtMe", "note": "1s of O in C6H17HfN2O, bonded to H and Hf, and to Zr of the surface; its sort is unchecked against measurements", "r²SCAN": 536.72, "HSE06": 536.73, "PBEsol": 536.69}, {"member": "NMe₂", "note": "1s of O in C4H13HfN2O, bonded to H and Hf, and to Zr of the surface; its sort is unchecked against measurements", "r²SCAN": 536.72, "HSE06": 536.74, "PBEsol": 536.71}], "agreement": {"margin": 0.1, "all methods": {"on_each_member's_sign": {"agree": 3, "disagree": 0}, "on_each_pair's_order": {"agree": 2, "disagree": 0, "too_close_to_tell": 1}}, "HSE06 against r²SCAN": {"on_each_member's_sign": {"agree": 3, "disagree": 0}, "on_each_pair's_order": {"agree": 2, "disagree": 0, "too_close_to_tell": 1}, "mean_difference": 0.02, "mean_absolute_difference_as_percent_of_the_mean_size": 0.0, "mean_absolute_difference_in_changes_between_members_as_percent_of_their_mean_size": 6.7}, "PBEsol against r²SCAN": {"on_each_member's_sign": {"agree": 3, "disagree": 0}, "on_each_pair's_order": {"agree": 2, "disagree": 0, "too_close_to_tell": 1}, "mean_difference": -0.0233, "mean_absolute_difference_as_percent_of_the_mean_size": 0.0, "mean_absolute_difference_in_changes_between_members_as_percent_of_their_mean_size": 6.7}}}, {"quantity": "shift from the substrate's own line, of a surface atom that the species has changed, in eV", "methods_and_checks": ["Plane-wave PAW DFT in VASP 6.6.1, as the difference of total energies with and without a core hole, corrected on a surface for the hole's periodic images. Each functional takes the same structure, which r²SCAN+rVV10 in our DFT code relaxed, mostly from a learned potential's proposal. Each element's binding energies are tied to one measured line, so the functionals' agreement on their size shows little, and it's their changes between members that test them. The runs have a frozen core, and on our test molecules r²SCAN's 2p shifts of Al, Si, P and S were on average 6 to 7% larger than all-electron PySCF's, by up to 0.6 eV, and some metals' were off by as large a share or more. A small shift whose initial- and final-state parts nearly cancel can be off by a larger one. A member with unlike atoms of an element gives the sort that its note names. Unless the quantity names an element, that atom can be of another element from one member to the next, as the one that binds comes first. Outside metals each face has its own zero, its vacuum level, so a change of binding energy between faces includes that of their potentials, and spectra wouldn't show it as it stands. Members can differ in their site and coverage, and their own records have the known errors."], "members": [{"member": "Cl", "note": "1s of surface O bonded to 2 Zr, and to Hf of the species; its own record has a doubt; its sort is unchecked against measurements", "r²SCAN": -0.14, "HSE06": -0.14, "PBEsol": -0.14}, {"member": "NEtMe", "note": "1s of surface O bonded to 2 Zr, and to Hf of the species; the mean of 1 at -0.43 and 1 at 0.05 in r²SCAN; its sort is unchecked against measurements", "r²SCAN": -0.19, "HSE06": -0.2, "PBEsol": -0.19}, {"member": "NMe₂", "note": "1s of surface O bonded to 2 Zr, and to Hf of the species; its sort is unchecked against measurements", "r²SCAN": -0.37, "HSE06": -0.38, "PBEsol": -0.37}], "agreement": {"margin": 0.1, "all methods": {"on_each_member's_sign": {"agree": 3, "disagree": 0}, "on_each_pair's_order": {"agree": 2, "disagree": 0, "too_close_to_tell": 1}}, "HSE06 against r²SCAN": {"on_each_member's_sign": {"agree": 3, "disagree": 0}, "on_each_pair's_order": {"agree": 2, "disagree": 0, "too_close_to_tell": 1}, "mean_difference": -0.00667, "mean_absolute_difference_as_percent_of_the_mean_size": 2.9, "mean_absolute_difference_in_changes_between_members_as_percent_of_their_mean_size": 4.3}, "PBEsol against r²SCAN": {"on_each_member's_sign": {"agree": 3, "disagree": 0}, "on_each_pair's_order": {"agree": 2, "disagree": 0, "too_close_to_tell": 1}, "mean_difference": 0.0, "mean_absolute_difference_as_percent_of_the_mean_size": 0.0, "mean_absolute_difference_in_changes_between_members_as_percent_of_their_mean_size": 0.0}}}, {"quantity": "N 1s binding energy from the clean face's vacuum level, in eV", "methods_and_checks": ["Plane-wave PAW DFT in VASP 6.6.1, as the difference of total energies with and without a core hole, corrected on a surface for the hole's periodic images. Each functional takes the same structure, which r²SCAN+rVV10 in our DFT code relaxed, mostly from a learned potential's proposal. Each element's binding energies are tied to one measured line, so the functionals' agreement on their size shows little, and it's their changes between members that test them. The runs have a frozen core, and on our test molecules r²SCAN's 2p shifts of Al, Si, P and S were on average 6 to 7% larger than all-electron PySCF's, by up to 0.6 eV, and some metals' were off by as large a share or more. A small shift whose initial- and final-state parts nearly cancel can be off by a larger one. A member with unlike atoms of an element gives the sort that its note names. Unless the quantity names an element, that atom can be of another element from one member to the next, as the one that binds comes first. Outside metals each face has its own zero, its vacuum level, so a change of binding energy between faces includes that of their potentials, and spectra wouldn't show it as it stands. Members can differ in their site and coverage, and their own records have the known errors."], "members": [{"member": "NEtMe", "note": "1s of N in C6H17HfN2O, bonded to 2 C and Hf; its sort is unchecked against measurements", "r²SCAN": 402.14, "HSE06": 402.2, "PBEsol": 402.3}, {"member": "NMe₂", "note": "1s of N in C4H13HfN2O, bonded to 2 C and Hf; its sort is unchecked against measurements", "r²SCAN": 402.34, "HSE06": 402.39, "PBEsol": 402.5}], "agreement": {"margin": 0.1, "all methods": {"on_each_member's_sign": {"agree": 2, "disagree": 0}, "on_each_pair's_order": {"agree": 1, "disagree": 0}}, "HSE06 against r²SCAN": {"on_each_member's_sign": {"agree": 2, "disagree": 0}, "on_each_pair's_order": {"agree": 1, "disagree": 0}, "mean_difference": 0.055, "mean_absolute_difference_as_percent_of_the_mean_size": 0.0, "mean_absolute_difference_in_changes_between_members_as_percent_of_their_mean_size": 5.0}, "PBEsol against r²SCAN": {"on_each_member's_sign": {"agree": 2, "disagree": 0}, "on_each_pair's_order": {"agree": 1, "disagree": 0}, "mean_difference": 0.16, "mean_absolute_difference_as_percent_of_the_mean_size": 0.0, "mean_absolute_difference_in_changes_between_members_as_percent_of_their_mean_size": 0.0}}}, {"quantity": "C 1s binding energy from the clean face's vacuum level, in eV", "methods_and_checks": ["Plane-wave PAW DFT in VASP 6.6.1, as the difference of total energies with and without a core hole, corrected on a surface for the hole's periodic images. Each functional takes the same structure, which r²SCAN+rVV10 in our DFT code relaxed, mostly from a learned potential's proposal. Each element's binding energies are tied to one measured line, so the functionals' agreement on their size shows little, and it's their changes between members that test them. The runs have a frozen core, and on our test molecules r²SCAN's 2p shifts of Al, Si, P and S were on average 6 to 7% larger than all-electron PySCF's, by up to 0.6 eV, and some metals' were off by as large a share or more. A small shift whose initial- and final-state parts nearly cancel can be off by a larger one. A member with unlike atoms of an element gives the sort that its note names. Unless the quantity names an element, that atom can be of another element from one member to the next, as the one that binds comes first. Outside metals each face has its own zero, its vacuum level, so a change of binding energy between faces includes that of their potentials, and spectra wouldn't show it as it stands. Members can differ in their site and coverage, and their own records have the known errors."], "members": [{"member": "NEtMe", "note": "1s of C in C6H17HfN2O, bonded to 2 H, N and C; its sort is unchecked against measurements", "r²SCAN": 290.22, "HSE06": 290.27, "PBEsol": 290.21}, {"member": "NMe₂", "note": "1s of C in C4H13HfN2O, bonded to 3 H and N; its sort is unchecked against measurements", "r²SCAN": 290.45, "HSE06": 290.48, "PBEsol": 290.42}], "agreement": {"margin": 0.1, "all methods": {"on_each_member's_sign": {"agree": 2, "disagree": 0}, "on_each_pair's_order": {"agree": 1, "disagree": 0}}, "HSE06 against r²SCAN": {"on_each_member's_sign": {"agree": 2, "disagree": 0}, "on_each_pair's_order": {"agree": 1, "disagree": 0}, "mean_difference": 0.04, "mean_absolute_difference_as_percent_of_the_mean_size": 0.0, "mean_absolute_difference_in_changes_between_members_as_percent_of_their_mean_size": 8.7}, "PBEsol against r²SCAN": {"on_each_member's_sign": {"agree": 2, "disagree": 0}, "on_each_pair's_order": {"agree": 1, "disagree": 0}, "mean_difference": -0.02, "mean_absolute_difference_as_percent_of_the_mean_size": 0.0, "mean_absolute_difference_in_changes_between_members_as_percent_of_their_mean_size": 8.7}}}]}